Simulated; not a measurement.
{"formula": "Y3BiO3", "space_group": "C2/m", "property": "point defect", "of": {"defect": "O on Bi's site"}, "method": {"name": "HSE06 supercell at one k-point, with the atoms held where r²SCAN left them after a search in PBEsol, and corrected for its size", "program": "VASP 6.6.1, with our DFT code for the band gap and the permittivities, and pydefect 0.10.1 for the correction"}, "notes": ["Charges from +1 to −1 were calculated, in a supercell of 70 atoms whose images lie 11.7 Å apart. There, at one mean-value k-point, away from Γ, VASP relaxed ten defect structures with PBEsol, and then, with r²SCAN, the best at each charge that the defect held. A relaxation stops, often at its first step in the second functional, once it is predicted to gain under 4 meV more in the first or 8 meV in the second, and that gain is counted. One that runs out of steps may have up to 50 meV left. The size correction (after Kumagai and Oba) uses a static permittivity of 21 to 29 by axis.", "VASP then ran HSE06 on three of the defect's structures and on the perfect cell, with the atoms held. Those are the states that were stable in r²SCAN or might become so, and the hybrid hasn't tested any other charge. The valence-band top is the perfect cell's highest level, moved by r²SCAN's step from its k-point to the true top, and the gap of 0.7 eV is HSE06's by our DFT code. These values leave out spin–orbit coupling, which hardly changes the ground state's gap."], "caution": "Some of these results are doubtful; see the notes after them.", "values": {"host_band_gap_eV": 0.71, "stable_charges": [1, 0, -1], "transition_levels": [{"charges": "+1/0", "above_valence_band_eV": 0.22, "below_conduction_band_eV": 0.49}, {"charges": "0/-1", "above_valence_band_eV": 0.48, "below_conduction_band_eV": 0.23}]}, "structure": {"cell": {"a": 13.114, "b": 3.897, "c": 11.737, "beta": 118.43}, "sites": [["Y", "4i", 0.1221, 0, 0.4403], ["Y", "4i", 0.1291, 0, 0.9038], ["Y", "4i", 0.3459, 0, 0.795], ["Bi", "4i", 0.3815, 0, 0.3197], ["O", "4i", 0.0623, 0, 0.1911], ["O", "4i", 0.3108, 0, 0.5922], ["O", "4i", 0.3374, 0, 0.9857]], "relaxed_in": "r²SCAN", "starting_structure": "a guess, made by putting other elements into another crystal's structure, and relaxing or resizing it with learned potentials"}, "ground_state": {"method": "r²SCAN", "program": "our DFT code", "energy_above_hull_meV_per_atom": 36, "magnetic_order": "none"}, "notes_on_the_results": {"notes": ["As the Fermi level rises through the gap, the defect's charge goes from +1 to 0, then −1. (+1/0) lies 0.22 eV above the valence-band top and 0.49 eV below the conduction-band bottom. (0/−1) lies 0.48 eV above the valence-band top and 0.23 eV below the conduction-band bottom.", "Counting from the valence-band top, the study from r²SCAN's energies, in the same gap, has (+1/0) at 0.15 eV; (0/−1) at 0.41 eV.", "At a charge of +1, it has 5 Y at 2.34 to 2.73 Å and 6 O at 2.67 to 3.80 Å, where Bi had 8 Y at 3.22 to 3.44 Å, 10 O at 3.66 to 3.89 Å and 3 Bi at 3.89 Å (of which 4 Y are now 4.71 to 4.88 Å away, 3 Bi are now 4.18 to 5.48 Å away and 4 O are now 4.25 to 4.98 Å away), and lies 1.8 Å off the site. At a charge of 0, with one unpaired electron and 62% of the atoms' spin on five Y, it has 5 Y at 2.31 to 2.73 Å and 6 O at 2.63 to 3.79 Å, where Bi had 8 Y at 3.22 to 3.44 Å, 10 O at 3.66 to 3.89 Å and 3 Bi at 3.89 Å (of which 4 Y are now 4.74 to 4.93 Å away, 3 Bi are now 4.24 to 5.63 Å away and 4 O are now 4.44 to 5.19 Å away), and lies 1.9 Å off the site. At a charge of −1, it has 5 Y at 2.30 to 2.70 Å and 6 O at 2.61 to 3.80 Å, where Bi had 8 Y at 3.22 to 3.44 Å, 10 O at 3.66 to 3.89 Å and 3 Bi at 3.89 Å (of which 4 Y are now 4.75 to 4.95 Å away, 3 Bi are now 4.26 to 5.72 Å away and 4 O are now 4.51 to 5.28 Å away), and lies 2.0 Å off the site.", "Not every starting structure settled in the search for a distortion that traps an electron at a charge of +1, so a lower state at a charge of 0 may have been missed.", "At a charge of −1 it has moved so far that it is really an interstitial beside a vacancy. Only the nearest neighbours are listed, so longer bonds may be left out.", "The remaining notes are on the crystal's structure and ground state.", "In r²SCAN, a gap as narrow as this crystal's is often half the real one, or less."], "on_the_method": {"known_error": "This sort of defect wasn't checked systematically, but donors' levels deeper than 0.1 eV were 0.3 eV from measured ones on average, and anion vacancies' 0.5 eV."}}, "run_times": {"this_property": ["Our DFT code, r²SCAN single point (14 atoms, 36 k-points): 9 s on 4 vCPUs (AMD EPYC).", "Our DFT code, HSE06 single point with band energies, 2 runs (14 atoms, 81 k-points): 3.1 min (bands at 3 k-points) and 4.1 min (bands at 1 k-point) on 16 vCPUs (AMD EPYC).", "Our DFT code, r²SCAN single point with band energies (14 atoms, 100 k-points, bands at 4 k-points): 19 s on 4 vCPUs (AMD EPYC).", "Our DFT code, r²SCAN DFPT Γ-point phonons, permittivity and Born charges with their ground state (14 atoms, 108 k-points, 192-point k-mesh for the density and further k-points of its own for the field's response): 4.4 min on 16 vCPUs (AMD EPYC).", "pydefect, finite-size charge corrections, 12 runs: 2 to 3 s each on 4 vCPUs, summing to 25 s.", "Its runs, timed or not, include those on the perfect crystal, and the semilocal search for the defect's structures."]}}